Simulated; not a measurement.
{"formula": "Pd8SiSb2", "space_group": "C2/m", "property": "plasma frequency and Fermi velocity", "method": {"name": "r²SCAN", "program": "The DFT code and BoltzTraP2 26.3.1", "known_error": "In our tests on 28 metals, its plasma frequencies missed the measured ones by 13% in the median and were mostly too high, most of all in the magnets Fe and FeSn, at 1.7 and 2.6 times the measured."}, "notes": ["BoltzTraP2 interpolated the bands from 908 irreducible k-points. The sums over the Fermi surface are at 300 K, without spin–orbit coupling. The plasma frequency is Drude's, unscreened. All electrons are taken to have one mean free path λ, which isn't calculated. Correlations that make electrons heavier are left out."], "values": {"plasma_frequency_eV": 4.21, "rms_fermi_velocity_1e5_m_per_s": 6.26, "resistivity_times_mean_free_path_1e-16_ohm_m2": 18.9, "lowest_plasma_frequency_eV": 3.01, "highest_plasma_frequency_eV": 5.19, "resistivity_times_mean_free_path_along_best_axis_1e-16_ohm_m2": 13.5, "resistivity_times_mean_free_path_along_worst_axis_1e-16_ohm_m2": 31.6}, "structure": {"cell": {"a": 14.626, "b": 4.33, "c": 5.986, "beta": 110.68}, "sites": [["Pd", "4i", 0.0976, 0, 0.4165], ["Pd", "4i", 0.1532, 0, 0.9394], ["Pd", "4i", 0.3062, 0, 0.7382], ["Pd", "4i", 0.482, 0, 0.2093], ["Si", "2a", 0, 0, 0], ["Sb", "4i", 0.3228, 0, 0.3164]], "relaxed_in": "r²SCAN", "starting_structure": "a calculated one from the Alexandria database"}, "ground_state": {"method": "r²SCAN", "program": "dft", "energy_above_hull_meV_per_atom": 38, "magnetic_order": "none"}, "notes_on_the_results": {"notes": ["The plasma frequency is 5.19 eV along b, 4.15 at 10° from the normal to the ab plane and 3.01 at 10° from a, with a root mean square of 4.21. On their own k-mesh, these sums have 0.28 states per eV and atom at the Fermi level.", "The resistivity times λ is 13.5 × 10⁻¹⁶ Ω m² along b, 19.0 at 9° from c and 31.6 at 9° from the normal to the bc plane, with a harmonic mean of 18.9."]}, "run_times": {"this_property": ["r²SCAN single point with band energies, 5 runs (11 atoms, 243 k-points): from 14 s (bands at 124 k-points) to 29 s (bands at 908 k-points) on 16 vCPUs (AMD EPYC), summing to 1.7 min.", "BoltzTraP2, band interpolation and Boltzmann transport, 3 runs (11 atoms, 6 bands): from 8 s (124 irreducible k-points) to 11 s (352 irreducible k-points) on 4 vCPUs, summing to 28 s.", "Together these used 29 vCPU-minutes."]}}